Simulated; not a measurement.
{"molecule": "SiMeBr", "what": "The cross section and rate for the ionisation of bromo(methyl)silicon by electrons, with its polarisability, in the gas", "formula": "CH3BrSi", "ligands": {"Me": "methyl"}, "about": "Each species is calculated as one molecule in vacuum, in its lowest form found. Molecules are chosen to fill series, and some have never been made.", "series": ["The ions of MMeBr, in the gas", "The ions of SiBrX, in the gas", "The ions of SiMeX, in the gas", "The ions of SiMeₙBr, in the gas", "The ions of SiMe₂₋ₙBrₙ, in the gas", "The ions of SiMeBrₙ, in the gas"], "method": {"structure": "The lowest form found of the neutral, a singlet, from starts that the learned potential OrbMol-v2 proposed. It was relaxed in ωB97X-D3(BJ), in PySCF.", "cross_section": "The binary-encounter-Bethe (BEB) model of Kim and Rudd (Phys. Rev. A 50, 3954), a formula with no fitted constant, on the binding and kinetic energies of Hartree–Fock orbitals from PySCF 2.15.1. Those are in def2-TZVP. The level with the largest share (95%) of the orbital that ωB97X-D3(BJ)'s ion lacks is moved to ωB97M-V's vertical ionisation energy, as is any that lies above that, and the others keep Hartree–Fock's energies, which are often too deep. The rates depend strongly on those levels, so they're rougher than the peak. It's the total over all the ions that a collision gives, but leaves out excitation followed by autoionisation. Orbitals of like energies are listed together. Atoms beyond Ne have that basis uncontracted, and SBKJC core potentials, after Huo and Kim (Chem. Phys. Lett. 319, 576). Ionisation from those cores is left out.", "on_G₀W₀'s_levels": "The same sum, on ωB97X-D3(BJ)'s orbitals in that basis, with their binding energies from PySCF's G₀W₀ (density-fitted, by analytic continuation), and with no level moved. Each estimates a band of the photoelectron spectrum, without spin–orbit coupling, though beyond about 20 eV a real band often breaks up into satellites. Levels that DFT puts deeper than 40 eV only keep DFT's energies, and are marked so. A level's make-up is Löwdin's, in the free atoms' orbitals.", "dipole_and_polarisability": "ωB97M-V without its VV10 term, in PySCF, with all electrons in x2c-TZVPPall and diffuse functions. The polarisability is the electronic part alone, from the dipole in small static fields."}, "checks_against_measurements": ["On 13 measured peak cross sections of main-group molecules (etchants, CO2 and halides of Si, Ga, Ge and Sn), BEB on Hartree–Fock's levels is off by a mean of 1.54 Å² (20.6%), and it misses the limits that were set beforehand (20% in values, 50% in their differences, and 85% of those with the right sign). Its mean signed error is -9.8%, and its largest is 3.71 Å². Its differences between related molecules are 38% off, and 10 of the 11 that are clearly not zero have the right sign. On those 13, BEB on G₀W₀'s levels is off by 22.7%, and misses the limits too. On 7 more (alcohols, oxides of nitrogen and C2H2), which are too few to judge, the two are off by 12.5% and 20.6%, or 16.1% and 19.5% with a rough value for SiMe4.", "The rates, and the cross sections away from the peak, aren't checked.", "On 240 measured photoelectron bands up to 20 eV, of 50 small closed-shell molecules with no metal (matched in order), G₀W₀ is off by a mean of 0.24 eV (1.6%) and at most 1.0 eV, which passes the limit of 3% that was set beforehand. On 58 measured first bands of closed shells, many with heavy atoms, G₀W₀ is off by a mean of 0.15 eV (1.3%) and at most 0.5 eV, which passes the limit of 3% that was set beforehand. Radicals' aren't checked.", "On 16 measured polarisabilities (of hydrides, halides, three metallocenes and OsO4), ωB97M-V is off by a mean of 0.31 Å³ (3.6%), which passes the limit of 6% that was set beforehand, as do its trends. It had no case like this one, so this counts as unchecked."], "vertical_ionisation_energy_eV": {"ωB97M-V": 8.88, "PBE0-D3(BJ)": 8.72, "r²SCAN-D4": 8.61, "B2GP-PLYP-D3(BJ)": 8.78, "CCSD(T)": 8.94}, "Hartree–Fock_orbitals_[binding_eV,kinetic_eV,electrons]": [[9.0, 17.0, 2, "moved to the ionisation energy"], [11.5, 17.7, 4], [12.8, 21.2, 2], [15.6, 24.6, 4], [17.1, 15.7, 2], [26.0, 31.0, 2], [28.1, 13.2, 2], [305.3, 435.9, 2]], "BEB_cross_section_Å²": {"10 eV": 0.28, "12 eV": 0.903, "15 eV": 2.46, "20 eV": 5.09, "30 eV": 8.31, "50 eV": 10.4, "70 eV": 10.5, "100 eV": 9.81, "200 eV": 7.32, "500 eV": 4.09, "1000 eV": 2.43}, "its_peak": {"eV": 61, "Å²": 10.6}, "BEB_rate_coefficient_for_Maxwellian_electrons_m³_per_s": {"kT = 2 eV": {"value": 4.8e-16, "with_the_methods'_highest_and_lowest_ionisation_energies": [4.7e-16, 5.5e-16]}, "kT = 3 eV": {"value": 3.4e-15, "with_the_methods'_highest_and_lowest_ionisation_energies": [3.3e-15, 3.7e-15]}, "kT = 5 eV": {"value": 1.9e-14, "with_the_methods'_highest_and_lowest_ionisation_energies": [1.9e-14, 2e-14]}, "kT = 10 eV": {"value": 8.7e-14, "with_the_methods'_highest_and_lowest_ionisation_energies": [8.6e-14, 8.9e-14]}}, "on_G₀W₀'s_levels": {"G₀W₀_levels_[binding_eV,kinetic_eV,electrons,make-up]": [[9.0, 18.5, 2, "35% Si 3p, 25% Si 3s"], [11.0, 18.0, 4, "86% Br 4p"], [12.2, 21.4, 2, "48% Br 4p, 29% C 2p"], [14.7, 24.7, 4, "57% C 2p, 34% H 1s"], [15.9, 15.5, 2, "40% Si 3s, 25% C 2p"], [22.8, 31.8, 2, "49% C 2s, 34% H 1s"], [24.1, 13.1, 2, "81% Br 4s"], [279.3, 435.4, 2, "99% C 1s", "DFT's"]], "BEB_cross_section_Å²": {"10 eV": 0.233, "12 eV": 0.97, "15 eV": 2.69, "20 eV": 5.59, "30 eV": 9.08, "50 eV": 11.3, "70 eV": 11.3, "100 eV": 10.5, "200 eV": 7.8, "500 eV": 4.34, "1000 eV": 2.57}, "its_peak": {"eV": 60, "Å²": 11.4}, "BEB_rate_coefficient_for_Maxwellian_electrons_m³_per_s": {"kT = 2 eV": 5e-16, "kT = 3 eV": 3.6e-15, "kT = 5 eV": 2.1e-14, "kT = 10 eV": 9.5e-14}, "agreement": "Its first level, at 9.00 eV, is 1% above ωB97M-V's vertical ionisation energy without its spin–orbit shift. Its peak is 8% above that on Hartree–Fock's levels, and its rate at kT = 3 eV is 8% above theirs."}, "in_ωB97M-V": {"dipole_moment_D": 1.88, "mean_polarisability_Å³": 10.1}, "atoms_in_ωB97X-D3(BJ)_Å": "Si 0.000 0.000 0.000; C 1.728 0.590 -0.469; H 2.476 -0.077 -0.025; H 1.866 0.606 -1.553; H 1.918 1.591 -0.066; Br 0.194 0.204 2.235", "run_times": ["ωB97X-D3(BJ) relaxations of a neutral species, with its vibrations, and its single points in four functionals and with spin–orbit coupling, and its ions at that structure, its Hartree–Fock orbitals and its dipole in small fields, in PySCF (6 atoms): 240 s on 4 vCPUs (AMD EPYC).", "a repeat of a neutral's Hartree–Fock orbitals, in PySCF (6 atoms): 10 s on 16 vCPUs (AMD EPYC).", "ωB97X-D3(BJ) single points of a neutral and its cation, with the neutral's Hartree–Fock orbitals and G0W0 levels, in PySCF (6 atoms): 43 s on 4 vCPUs (AMD EPYC)."]}